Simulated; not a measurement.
{"formula": "LiCu2O2", "space_group": "Pnma", "property": "band gap and magnetic moments under pressure", "method": {"name": "r²SCAN, from cells of slightly less and more volume with the shape and atoms relaxed, at 0 K", "program": "dft", "known_error": "In our tests of r²SCAN on nine mostly stiff crystals without moments, the gap's dE/d ln V was on average 1.0 eV from the measured one and its dE/dP 7 meV per GPa, though a soft crystal's error per GPa can be many times that, and those tests say nothing of a magnet's slopes."}, "notes": ["The remaining notes are on the crystal's structure and ground state.", "r²SCAN can choose the wrong magnetic order, or give one to a crystal that really has none."], "caution": "Some of these results are doubtful; see the notes after them.", "structure": {"cell": {"a": 5.672, "b": 2.845, "c": 12.394}, "sites": [["Li", "4c", 0.1303, 0.25, 0.0721], ["Cu", "4c", 0.123, 0.25, 0.4018], ["Cu", "4c", 0.1226, 0.25, 0.7564], ["O", "4c", 0.1153, 0.25, 0.6074], ["O", "4c", 0.1354, 0.25, 0.9066]], "relaxed_in": "r²SCAN", "starting_structure": "a calculated one from the Materials Project"}, "values": {"gap_slope_with_pressure_meV_per_GPa": 4.5, "gap_slope_with_log_volume_eV": -0.45, "least_direct_gap_slope_with_log_volume_eV": -0.53, "log_moment_slope_with_log_volume": 0.06, "hydrostatic_bulk_modulus_GPa": 99.9}, "ground_state": {"method": "r²SCAN", "program": "dft", "energy_above_hull_meV_per_atom": 0, "band_gap_eV": 0.74, "magnetic_order": "antiferromagnetic"}, "notes_on_the_results": {"notes": ["With 2% less and more volume (steps of 0.02 in ln V), and the shape and atoms relaxed, in the same magnetic order, the pressure changes by +2.11 and −1.89 GPa, which is a bulk modulus of 99.9 GPa. Each 1% of volume changes a by 0.36%, b by 0.25% and c by 0.40%.", "The r²SCAN gap changes by +9 meV when squeezed and by −9 meV when stretched, so dE/d ln V is −0.45 eV and dE/dP is 4.5 meV per GPa.", "The least direct gap changes by +10 meV when squeezed and by −11 meV when stretched, so its dE/d ln V is −0.53 eV and its dE/dP is 5.3 meV per GPa.", "The integral of the spin density's size, which is 0.22 μB per atom, changes by −0.12% when squeezed and by +0.12% when stretched, so d ln m/d ln V is 0.06.", "A slope of under 1 eV in the volume is within the method's error, so even its sign is unsure.", "The remaining notes are on the crystal's structure and ground state.", "Without a U, the gap in r²SCAN of a compound with moments on an open d shell can be several times too narrow."]}, "run_times": {"this_property": ["r²SCAN relaxation in a fixed cell, 7 runs (40 atoms, 112 k-points, spin-polarised): from 34 s (1 step) to 93 s (4 steps) on 16 vCPUs (AMD EPYC), summing to 7.4 min.", "r²SCAN single point with band energies, 3 runs (40 atoms, 112 k-points, bands at 45 k-points, spin-polarised): 43 to 53 s each on 16 vCPUs (AMD EPYC), summing to 2.5 min.", "Together these used 2.6 vCPU-hours."]}}